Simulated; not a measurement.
{"series": "direct exchange between the top two layers, as the dopant changes (crystal: Ge; face: (001)-2×1; cover: H)", "what_changes": "the dopant", "about": "These values are gathered from the members' own records, and the series may have further members that aren't given here. A pair of members is compared in the methods that have both. The methods disagree on it if two put it in opposite orders, each by more than any stated margin, and it's otherwise too close to tell if one is within that margin. Signs are counted likewise. A percentage is null where the mean size is within the margin. Agreement between methods doesn't show that they're right.", "quantities": [{"quantity": "the barrier from the lowest earlier minimum on the surface to the saddle, in eV", "methods_and_checks": ["Plane-wave PAW DFT on slabs in the DFT code, with no zero-point terms. A learned potential proposed the structures, r²SCAN+rVV10 converged them, and any other method is a single point on those. This sort of step hasn't been checked against measurements. Where 17 of our saddles' energies from the gas were set against experiments, mostly for small molecules on silicon and metals, r²SCAN+rVV10 was off by 0.38 eV on average (70% of their mean size), and too low in 16. On the same structures the error was 0.30 eV (55%) in rev-vdW-DF2, 0.28 eV (51%) in RPBE. RPBE has no dispersion term, so can put a state that dispersion binds, as it does a large adsorbed molecule, far too high. The methods' agreement is therefore also counted without it. A value “on a cluster” is a hybrid's on the slab, corrected to the named method on a cluster that is cut from it, and so isn't independent of that hybrid's."], "members": [{"member": "C", "note": "Its own record lists a doubt.", "r²SCAN+rVV10": 2.69, "HSE06-D3(BJ)": 2.77, "rev-vdW-DF2": 2.63, "RPBE": 2.72}, {"member": "Si", "r²SCAN+rVV10": 3.08, "HSE06-D3(BJ)": 3.19, "rev-vdW-DF2": 2.52, "RPBE": 2.56, "ωB97M-V on a cluster": 3.26}, {"member": "Sn", "r²SCAN+rVV10": 2.73, "HSE06-D3(BJ)": 2.89, "rev-vdW-DF2": 2.13, "RPBE": 2.15, "ωB97M-V on a cluster": 3.3}], "agreement": {"margin": 0.03, "all methods but RPBE and ωB97M-V on a cluster": {"on_each_member's_sign": {"agree": 3, "disagree": 0}, "on_each_pair's_order": {"agree": 1, "disagree": 2}}, "all methods": {"on_each_member's_sign": {"agree": 3, "disagree": 0}, "on_each_pair's_order": {"agree": 0, "disagree": 3}}, "HSE06-D3(BJ) against r²SCAN+rVV10": {"on_each_member's_sign": {"agree": 3, "disagree": 0}, "on_each_pair's_order": {"agree": 3, "disagree": 0}, "mean_difference": 0.117, "mean_absolute_difference_as_percent_of_the_mean_size": 4.1, "mean_absolute_difference_in_changes_between_members_as_percent_of_their_mean_size": 20.5}, "rev-vdW-DF2 against r²SCAN+rVV10": {"on_each_member's_sign": {"agree": 3, "disagree": 0}, "on_each_pair's_order": {"agree": 1, "disagree": 2}, "mean_difference": -0.407, "mean_absolute_difference_as_percent_of_the_mean_size": 14.4, "mean_absolute_difference_in_changes_between_members_as_percent_of_their_mean_size": 138.5}, "RPBE against r²SCAN+rVV10": {"on_each_member's_sign": {"agree": 3, "disagree": 0}, "on_each_pair's_order": {"agree": 1, "disagree": 2}, "mean_difference": -0.357, "mean_absolute_difference_as_percent_of_the_mean_size": 13.3, "mean_absolute_difference_in_changes_between_members_as_percent_of_their_mean_size": 156.4}, "ωB97M-V on a cluster against r²SCAN+rVV10": {"on_each_member's_sign": {"agree": 2, "disagree": 0}, "on_each_pair's_order": {"agree": 0, "disagree": 1}, "mean_difference": 0.375, "mean_absolute_difference_as_percent_of_the_mean_size": 12.9, "mean_absolute_difference_in_changes_between_members_as_percent_of_their_mean_size": 111.4}}}, {"quantity": "the largest rise on the whole way from the reactants to the products, any desorption included, in eV", "methods_and_checks": ["Plane-wave PAW DFT on slabs in the DFT code, with no zero-point terms. A learned potential proposed the structures, r²SCAN+rVV10 converged them, and any other method is a single point on those. This sort of step hasn't been checked against measurements. Where 17 of our saddles' energies from the gas were set against experiments, mostly for small molecules on silicon and metals, r²SCAN+rVV10 was off by 0.38 eV on average (70% of their mean size), and too low in 16. On the same structures the error was 0.30 eV (55%) in rev-vdW-DF2, 0.28 eV (51%) in RPBE. RPBE has no dispersion term, so can put a state that dispersion binds, as it does a large adsorbed molecule, far too high. The methods' agreement is therefore also counted without it. A value “on a cluster” is a hybrid's on the slab, corrected to the named method on a cluster that is cut from it, and so isn't independent of that hybrid's."], "members": [{"member": "C", "note": "Its own record lists a doubt.", "r²SCAN+rVV10": 2.69, "HSE06-D3(BJ)": 2.77, "rev-vdW-DF2": 2.63, "RPBE": 2.72}, {"member": "Si", "r²SCAN+rVV10": 3.08, "HSE06-D3(BJ)": 3.19, "rev-vdW-DF2": 2.52, "RPBE": 2.56, "ωB97M-V on a cluster": 3.26}, {"member": "Sn", "r²SCAN+rVV10": 2.73, "HSE06-D3(BJ)": 2.89, "rev-vdW-DF2": 2.13, "RPBE": 2.15, "ωB97M-V on a cluster": 3.3}], "agreement": {"margin": 0.03, "all methods but RPBE and ωB97M-V on a cluster": {"on_each_member's_sign": {"agree": 3, "disagree": 0}, "on_each_pair's_order": {"agree": 1, "disagree": 2}}, "all methods": {"on_each_member's_sign": {"agree": 3, "disagree": 0}, "on_each_pair's_order": {"agree": 0, "disagree": 3}}, "HSE06-D3(BJ) against r²SCAN+rVV10": {"on_each_member's_sign": {"agree": 3, "disagree": 0}, "on_each_pair's_order": {"agree": 3, "disagree": 0}, "mean_difference": 0.117, "mean_absolute_difference_as_percent_of_the_mean_size": 4.1, "mean_absolute_difference_in_changes_between_members_as_percent_of_their_mean_size": 20.5}, "rev-vdW-DF2 against r²SCAN+rVV10": {"on_each_member's_sign": {"agree": 3, "disagree": 0}, "on_each_pair's_order": {"agree": 1, "disagree": 2}, "mean_difference": -0.407, "mean_absolute_difference_as_percent_of_the_mean_size": 14.4, "mean_absolute_difference_in_changes_between_members_as_percent_of_their_mean_size": 138.5}, "RPBE against r²SCAN+rVV10": {"on_each_member's_sign": {"agree": 3, "disagree": 0}, "on_each_pair's_order": {"agree": 1, "disagree": 2}, "mean_difference": -0.357, "mean_absolute_difference_as_percent_of_the_mean_size": 13.3, "mean_absolute_difference_in_changes_between_members_as_percent_of_their_mean_size": 156.4}, "ωB97M-V on a cluster against r²SCAN+rVV10": {"on_each_member's_sign": {"agree": 2, "disagree": 0}, "on_each_pair's_order": {"agree": 0, "disagree": 1}, "mean_difference": 0.375, "mean_absolute_difference_as_percent_of_the_mean_size": 12.9, "mean_absolute_difference_in_changes_between_members_as_percent_of_their_mean_size": 111.4}}}, {"quantity": "the reaction energy, in eV", "methods_and_checks": ["Plane-wave PAW DFT on slabs in the DFT code, with no zero-point terms. A learned potential proposed the structures, r²SCAN+rVV10 converged them, and any other method is a single point on those. This sort of step hasn't been checked against measurements. Where 17 of our saddles' energies from the gas were set against experiments, mostly for small molecules on silicon and metals, r²SCAN+rVV10 was off by 0.38 eV on average (70% of their mean size), and too low in 16. On the same structures the error was 0.30 eV (55%) in rev-vdW-DF2, 0.28 eV (51%) in RPBE. RPBE has no dispersion term, so can put a state that dispersion binds, as it does a large adsorbed molecule, far too high. The methods' agreement is therefore also counted without it. A value “on a cluster” is a hybrid's on the slab, corrected to the named method on a cluster that is cut from it, and so isn't independent of that hybrid's."], "members": [{"member": "C", "note": "Its own record lists a doubt.", "r²SCAN+rVV10": -0.92, "HSE06-D3(BJ)": -0.96, "rev-vdW-DF2": -0.82, "RPBE": -0.87, "ωB97M-V on a cluster": -0.9}, {"member": "Si", "r²SCAN+rVV10": -0.13, "HSE06-D3(BJ)": -0.12, "rev-vdW-DF2": -0.13, "RPBE": -0.12, "ωB97M-V on a cluster": -0.15}, {"member": "Sn", "r²SCAN+rVV10": 0.04, "HSE06-D3(BJ)": 0.04, "rev-vdW-DF2": 0.0, "RPBE": -0.02, "ωB97M-V on a cluster": 0.05}], "agreement": {"margin": 0.03, "all methods but RPBE and ωB97M-V on a cluster": {"on_each_member's_sign": {"agree": 2, "disagree": 0, "too_close_to_tell": 1}, "on_each_pair's_order": {"agree": 3, "disagree": 0}}, "all methods": {"on_each_member's_sign": {"agree": 2, "disagree": 0, "too_close_to_tell": 1}, "on_each_pair's_order": {"agree": 3, "disagree": 0}}, "HSE06-D3(BJ) against r²SCAN+rVV10": {"on_each_member's_sign": {"agree": 3, "disagree": 0}, "on_each_pair's_order": {"agree": 3, "disagree": 0}, "mean_difference": -0.01, "mean_absolute_difference_as_percent_of_the_mean_size": 4.6, "mean_absolute_difference_in_changes_between_members_as_percent_of_their_mean_size": 5.2}, "rev-vdW-DF2 against r²SCAN+rVV10": {"on_each_member's_sign": {"agree": 2, "disagree": 0, "too_close_to_tell": 1}, "on_each_pair's_order": {"agree": 3, "disagree": 0}, "mean_difference": 0.02, "mean_absolute_difference_as_percent_of_the_mean_size": 12.8, "mean_absolute_difference_in_changes_between_members_as_percent_of_their_mean_size": 14.6}, "RPBE against r²SCAN+rVV10": {"on_each_member's_sign": {"agree": 2, "disagree": 0, "too_close_to_tell": 1}, "on_each_pair's_order": {"agree": 3, "disagree": 0}, "mean_difference": 0.0, "mean_absolute_difference_as_percent_of_the_mean_size": 11.0, "mean_absolute_difference_in_changes_between_members_as_percent_of_their_mean_size": 11.5}, "ωB97M-V on a cluster against r²SCAN+rVV10": {"on_each_member's_sign": {"agree": 3, "disagree": 0}, "on_each_pair's_order": {"agree": 3, "disagree": 0}, "mean_difference": 0.00333, "mean_absolute_difference_as_percent_of_the_mean_size": 4.6, "mean_absolute_difference_in_changes_between_members_as_percent_of_their_mean_size": 4.2}}}]}